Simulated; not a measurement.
{"formula": "MnSbO4", "space_group": "Cm", "property": "plasma frequency and Fermi velocity", "method": {"name": "r²SCAN+U (U = 1.7 eV on Mn)", "program": "The DFT code and BoltzTraP2 26.3.1", "known_error": "In our tests on 28 metals, its plasma frequencies missed the measured ones by 13% in the median and were mostly too high, most of all in the magnets Fe and FeSn, at 1.7 and 2.6 times the measured."}, "notes": ["BoltzTraP2 interpolated the bands from 614 irreducible k-points. The sums over the Fermi surface are at 300 K, without spin–orbit coupling. The plasma frequency is Drude's, unscreened. All electrons are taken to have one mean free path λ, which isn't calculated. Correlations that make electrons heavier are left out.", "These figures depend on the U, and this method can leave a real Mott insulator metallic.", "These are the figures of the magnetic order that is given, and can change much with that order.", "The remaining notes are on the crystal's structure and ground state.", "r²SCAN+U can choose the wrong magnetic order, or give one to a crystal that really has none."], "caution": "Some of these results are doubtful; see the notes after them.", "structure": {"cell": {"a": 15.248, "b": 3.899, "c": 10.461, "beta": 107.55}, "sites": [["Mn", "2a", 0, 0, 0], ["Mn", "2a", 0.2464, 0, 0.2657], ["Mn", "2a", 0.4946, 0, 0.4964], ["Mn", "2a", 0.7442, 0, 0.7642], ["Sb", "2a", 0.0597, 0, 0.3159], ["Sb", "2a", 0.3067, 0, 0.577], ["Sb", "2a", 0.5577, 0, 0.8135], ["Sb", "2a", 0.8117, 0, 0.0702], ["O", "2a", 0.0035, 0, 0.4634], ["O", "2a", 0.0503, 0, 0.8446], ["O", "2a", 0.1172, 0, 0.1728], ["O", "2a", 0.1903, 0, 0.4278], ["O", "2a", 0.2555, 0, 0.73], ["O", "2a", 0.3032, 0, 0.0916], ["O", "2a", 0.3533, 0, 0.4219], ["O", "2a", 0.441, 0, 0.6678], ["O", "2a", 0.511, 0, 0.9697], ["O", "2a", 0.5492, 0, 0.341], ["O", "2a", 0.6119, 0, 0.6674], ["O", "2a", 0.6935, 0, 0.9122], ["O", "2a", 0.7625, 0, 0.2219], ["O", "2a", 0.7963, 0, 0.6125], ["O", "2a", 0.8552, 0, 0.9102], ["O", "2a", 0.9472, 0, 0.1588]], "relaxed_in": "r²SCAN+U (U = 1.7 eV on Mn)", "starting_structure": "a calculated one from the Materials Project"}, "values": {"plasma_frequency_eV": 1.57, "rms_fermi_velocity_1e5_m_per_s": 4.88, "resistivity_times_mean_free_path_1e-16_ohm_m2": 98.0, "lowest_plasma_frequency_eV": 0.08, "highest_plasma_frequency_eV": 2.71, "resistivity_times_mean_free_path_along_best_axis_1e-16_ohm_m2": 32.8, "resistivity_times_mean_free_path_along_worst_axis_1e-16_ohm_m2": null, "spin_polarisation_of_current_percent": 100}, "ground_state": {"method": "r²SCAN+U", "program": "dft", "energy_above_hull_meV_per_atom": 98, "magnetic_order": "ferromagnetic", "kind_of_order_is_decided_in_this_method": false}, "notes_on_the_results": {"notes": ["The plasma frequency is 2.71 eV along b, 0.12 at 7° from [101] and 0.08 at 15° from [10−1], with a root mean square of 1.57.", "The resistivity times λ is 32.8 × 10⁻¹⁶ Ω m² along b, 16000 at 9° from [101] and 33000 at 13° from [10−1], with a harmonic mean of 98.0. A product of over 999 isn't given as a value, since it is only rough, and the k-mesh's noise can make it far too low.", "The mean plasma frequency is 1.57 eV for the majority spin and 0.00 eV for the minority spin, which add in squares. In these sums the two spins have 0.05 and 0.00 states per eV and atom. With one relaxation time, the current's spin polarisation is 100%, in favour of the majority spin.", "A plasma frequency under 0.2 eV may be mostly the k-mesh's noise.", "Its free electrons move almost only along one direction. Such a metal often opens a gap by a Peierls distortion, which needs a larger cell or less symmetry than the relaxation allows.", "The remaining notes are on the crystal's structure and ground state.", "The crystal lies 98 meV per atom above another structure of this formula, one built by analogy with a form of CrSbO₄, in space group Cmmm.", "The magnetic order is undecided, since the lowest states are too close to rank with confidence.", "The crystal comes out as a metal with its U, which suits insulators: a U favours moments, and an order of charges or orbitals that would open a gap can be missed."]}, "run_times": {"this_property": ["r²SCAN+U single point with band energies, 6 runs (24 atoms, 392 k-points, spin-polarised): from 3.2 min (bands at 216 k-points) to 5.8 min (bands at 320 k-points) on 16 vCPUs (Intel Xeon), summing to 25 min.", "BoltzTraP2, band interpolation and Boltzmann transport, 3 runs (24 atoms, 5 bands): from 2 s (82 irreducible k-points) to 3 s (614 irreducible k-points) on 4 vCPUs (AMD EPYC), summing to 7 s.", "Together these used 6.6 vCPU-hours."]}}